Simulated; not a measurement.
{"formula": "Na2Zn3(SeO3)4", "space_group": "C2/c", "property": "an insulator's gap by GW with its levels iterated, and r²SCAN's screening held", "method": {"name": "evGW₀, starting from the crystal as relaxed in r²SCAN", "program": "VASP 6.6.1; our DFT code", "as_run": ["evGW₀, by VASP on top of our DFT code's G₀W₀, on the structure that r²SCAN relaxed in our DFT code, without spin–orbit coupling or phonons. The levels in G are iterated, while the orbitals and the screening stay r²SCAN's. G₀W₀'s gap includes the effect of the self-energy's off-diagonal terms."], "by_quantity": ["band gap, least direct gap: evGW₀"], "in_general": "The quasiparticle levels are put back into the Green's function until they reproduce themselves, while the orbitals and the screening stay r²SCAN's. That suits s and p semiconductors, and fails where r²SCAN's bands are poor. Spin–orbit coupling and phonons are left out. On nine simple solids it missed measured gaps, with phonons' effect removed, by 0.1 eV on average and 0.4 at worst. Those tests extrapolated the basis, where this calculation takes our DFT code's correction for it, and their errors needn't hold where compact d or f levels form a band edge. None of these tests had the self-energy's off-diagonal terms. Our DFT code calculates the first step and VASP the further cycles. Our own scripts extrapolate the first step in k-points, apply our DFT code's correction for the incomplete basis and the effect of its off-diagonal terms, add the cycles' change, and interpolate onto denser bands."}, "caution": "Some of these results are doubtful; see the notes after them.", "values": {"band_gap_by_evGW₀_in_eV": 6.77, "least_direct_gap_by_evGW₀_in_eV": 6.85}, "structure": {"cell": {"a": 12.209, "b": 6.704, "c": 14.573, "beta": 90.2}, "sites": [["Na", "8f", 0.1266, 0.1345, 0.465], ["Zn", "4e", 0, 0.2315, 0.25], ["Zn", "8f", 0.0075, 0.3122, 0.868], ["Se", "8f", 0.1403, 0.33, 0.0682], ["Se", "8f", 0.1813, 0.1014, 0.7313], ["O", "8f", 0.0301, 0.4009, 0.14], ["O", "8f", 0.0679, 0.2107, 0.9845], ["O", "8f", 0.0982, 0.0879, 0.6368], ["O", "8f", 0.1274, 0.3088, 0.7808], ["O", "8f", 0.1283, 0.0892, 0.2964], ["O", "8f", 0.1752, 0.4515, 0.524]], "relaxed_in": "r²SCAN", "starting_structure": "a measured one from the Crystallography Open Database"}, "notes_on_the_results": {"notes": ["evGW₀, by VASP on top of our DFT code's G₀W₀, on the structure that r²SCAN relaxed in our DFT code, without spin–orbit coupling or phonons. The levels in G are iterated, while the orbitals and the screening stay r²SCAN's. G₀W₀'s gap includes the effect of the self-energy's off-diagonal terms.", "Band gap by evGW₀: 6.77 eV, indirect, from the zone-boundary point k = (1, 0, 0) to Γ. The least direct gap is 6.85 eV, at the zone-boundary point k = (1, 0, 0). Here k is in the reciprocal axes of the conventional cell.", "Between the two edge states r²SCAN gives a gap of 4.10 eV, one step of GW from it gives 6.43 and evGW₀ gives 6.77.", "One step keeps only the share Z of the correction, 0.79 at the top and 0.82 at the bottom.", "Convergence: the first step is our DFT code's, extrapolated in its k-mesh, and with that program's own correction for its incomplete basis, which VASP's cycles lack. The first step also has the self-energy's off-diagonal terms, which let the bands mix and change its gap by −0.04 eV. The cycles lack those too. What the cycles add to it is VASP's, on 3 k-points with the screening cut off at 100 eV. The numerical error is about ±0.28 eV, its largest part from the first step. That error's share from the basis isn't measured for this crystal, but is taken as 40% of G₀W₀'s correction for it, and at least 0.25 eV, with more for the cycles.", "The compact d levels of Zn converge very slowly with the basis in GW, so where they form a band edge, the gap rests on our DFT code's correction for that basis, and may be off by a few tenths of an eV. But its accuracy isn't established for Zn, where the error may be larger. Where r²SCAN mixes Zn's filled 3d levels into the valence top, the off-diagonal terms can undo part of that and raise the top, though no second code has checked by how much. The weights Z, the gaps between the same states and any remark on the bands' order are for the states before they mix.", "The self-energy's off-diagonal terms, which G₀W₀ usually leaves out, are included here. They change its band gap by −0.04 eV, and that figure may be off by an amount that isn't measured for this crystal."], "on_the_method": {"caveats": ["The compact d levels of Zn converge very slowly with the basis in GW, so where they form a band edge, the gap rests on our DFT code's correction for that basis, and may be off by a few tenths of an eV. But its accuracy isn't established for Zn, where the error may be larger.", "The self-energy's off-diagonal terms, which G₀W₀ usually leaves out, are included here. They change its band gap by −0.04 eV, and that figure may be off by an amount that isn't measured for this crystal.", "The numerical error is about ±0.28 eV, its largest part from the first step. That error's share from the basis isn't measured for this crystal, but is taken as 40% of G₀W₀'s correction for it, and at least 0.25 eV, with more for the cycles."], "uncertainty_of_the_calculation": {"band gap": "0.28 eV"}}}, "run_times": {"this_calculation": ["Our DFT code, G₀W₀@r²SCAN quasiparticle energies with their ground state (42 atoms, 4 k-points, 1,544 bands, 100 eV screening cutoff): 44 s on 16 vCPUs (Intel Xeon).", "Our DFT code, G₀W₀@r²SCAN quasiparticle energies with their ground state (42 atoms, 12 k-points, 1,544 bands, 100 eV screening cutoff): 61 s on 60 vCPUs (AMD EPYC).", "Our DFT code, G₀W₀@r²SCAN quasiparticle energies without the basis correction, with their ground state (42 atoms, 12 k-points, 1,544 bands, 100 eV screening cutoff): 2.4 min on 16 vCPUs (Intel Xeon).", "Our DFT code, G₀W₀@r²SCAN quasiparticle energies with the basis correction, with their ground state (42 atoms, 12 k-points, 973 bands, 100 eV screening cutoff): 1.9 min on 16 vCPUs (Intel Xeon).", "Our DFT code, G₀W₀@r²SCAN quasiparticle energies with the basis correction and off-diagonal terms, with their ground state (42 atoms, 12 k-points, 973 bands, 100 eV screening cutoff): 97 s on 16 vCPUs (Intel Xeon).", "Our DFT code, r²SCAN single point with band energies (42 atoms, 16 k-points, bands at 3 k-points): 11 s on 16 vCPUs (Intel Xeon)."]}}